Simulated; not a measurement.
{"formula": "Ti2Nb5Mo", "space_group": "I4/mmm", "property": "magnetic ground state among collinear orders", "method": {"name": "r²SCAN", "program": "dft", "known_error": "On metals with no moment on V to Ni or in an f shell in our tests, it told rightly whether a magnet has a net moment or is an antiferromagnet in 4 of 7, gave moments to 7 of 18 that have no magnetic order, and made weak magnets' moments several times too large. Its competing phases and elements may have used any of our builds. Put on one zero, their energies agreed within 0.13 meV per atom in nine of ten, but about one magnetic run in fifty ended in another state."}, "notes": ["The moments are spins alone, and a site's is that within a sphere whose radius is about 0.4 of its atom's shortest bond.", "A label such as Nb1 counts that element's sites, in the structure's order."], "caution": "Some of these results are doubtful; see the notes after them.", "values": {"magnetic_order": "antiferromagnetic", "kind_of_order_is_decided_in_this_method": true, "net_moment_μB_per_formula_unit": 0.0, "site_moments_μB": {"Ti": [0.51, -0.51], "Nb1": [0.06, -0.06]}, "list_of_orders": [{"order": "the ground state's order (spins opposed in all of the Ti–Ti pairs at 3.25 Å and none at 6.58 Å)", "energy_meV_per_magnetic_atom": -6.6}, {"order": "no moments", "energy_meV_per_magnetic_atom": 0}]}, "structure": {"cell": {"a": 4.615, "c": 13.117}, "sites": [["Ti", "4e", 0, 0, 0.2497], ["Nb", "2a", 0, 0, 0], ["Nb", "8g", 0, 0.5, 0.1202], ["Mo", "2b", 0, 0, 0.5]], "relaxed_in": "r²SCAN", "starting_structure": "a calculated one from the Alexandria database"}, "ground_state": {"method": "r²SCAN", "program": "dft", "energy_above_hull_meV_per_atom": 48}, "notes_on_the_results": {"notes": ["By their coarse meshes of k-points, the list's energies can be several meV off.", "Spins are opposed in all of the Ti–Ti pairs at 3.26 Å and in none at 4.61 Å. The spins form alternating (100) layers, 2.3 Å apart. DFT often gives a metal weak moments that the real one lacks, so this one's may not be real.", "This is the lowest state found from 14 collinear starts. The list's distances and energies, per Ti, are from rougher runs with fewer k-points, on the structure relaxed from parallel spins. With the two compared states relaxed and with the full k-points, this state lies 4.2 meV per Ti below the state without moments."]}}